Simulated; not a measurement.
{"formula": "Cs2La2PaSe6", "space_group": "C2/m", "property": "lattice thermal conductivity", "of": {"temperature_K": 300}, "method": {"name": "the phonons' Boltzmann equation with three-phonon, four-phonon and isotope scattering but none by spins, and wave-like tunnelling between branches, on forces from r²SCAN+rVV10", "program": "The DFT code, phono3py 4.13 and FourPhonon 1.3, with our own scripts for the force constants", "known_error": "In our test of r²SCAN near 300 K on 44 crystals that are bonded in three dimensions, it lay typically 13% above single crystals' measured values and 50% above polycrystals', and one in ten was off by a factor of 2. None of those was a metal or a magnet, or held hydrogen."}, "notes": ["The crystal is taken as perfectly ordered, and any mixing of its elements on one kind of site, as in a solid solution, would usually lower the conductivity, and greatly if their masses differ widely.", "The conductivity is a mean over directions, for the perfect lattice as it is at 0 K, whether or not that survives to this temperature.", "The force constants were fitted to the forces in 128 randomly displaced supercells, with Born charges found by perturbation theory with PBEsol+U, on the crystal as relaxed in that, with a U of 4 eV on Pa.", "The forces are those of the ferromagnetic state that was calculated, at 0 K. Heat that the spins carry is left out, and so is their scattering of phonons. That scattering would lower the lattice's part, above all where the spins are disordered. In our test at 300 K, MnF₂, MnO and MnTe, and NiO and Fe₂O₃ with a U, came out at 0.7 to 1.4 times their measured conductivities, but Cr₂O₃ at 3.4 times.", "The strongest bonds set the cubic forces' share, which says little of a loosely held atom.", "The carriers' medians are weighted by the heat that each mode carries, and that of the free path needn't be the product of the other two. These medians follow whichever modes still carry the heat, so more scattering can raise them.", "Branches are counted from the lowest at each wavevector.", "The phonons' mesh has 810 wavevectors, and a listed mode's share of the heat is that of all its equivalent wavevectors together. The modes nearest Γ also stand for the longer waves that the mesh misses, so their shares, and those of the lowest frequencies, depend on the mesh.", "Tunnelling between branches is in the conductivity, and is left out of the shares of the heat and of the medians.", "An element's sites are numbered in the order in which the structure lists them.", "The heat capacity and the diffusivity too are the vibrations' alone.", "Pa is taken as one isotope, and the defects that radioactive decay leaves in a real crystal, which lower its conductivity, are left out.", "Wavevectors q are in the reciprocal axes of the conventional cell.", "The vibrations are calculated without spin–orbit coupling, which can shift them with such heavy atoms.", "The remaining notes are on the crystal's structure and ground state.", "Few compounds of Pa have been made, so a missing competing phase is likelier than usual.", "A partly filled 5f shell has several states in r²SCAN, and a calculation can end in one that is up to 0.1 eV per atom above the lowest, with another gap and another ranking of the magnetic orders.", "r²SCAN puts the filled 5f levels of protactinium too high and the empty ones too low, so the real gap may be much wider than r²SCAN's.", "With spin–orbit coupling a gap in r²SCAN+rVV10 is usually too narrow, so it needn't be nearer the real one than the gap without.", "r²SCAN+rVV10 can choose the wrong magnetic order, or give one to a crystal that really has none."], "caution": "The crystal's structure or ground state is in some doubt; see the notes after the results.", "structure": {"cell": {"a": 7.567, "b": 13.028, "c": 8.811, "beta": 106.94}, "sites": [["Cs", "4g", 0, 0.1705, 0], ["La", "4h", 0, 0.3339, 0.5], ["Pa", "2c", 0, 0, 0.5], ["Se", "4i", 0.2537, 0, 0.3126], ["Se", "8j", 0.2231, 0.1601, 0.6873]], "relaxed_in": "r²SCAN+rVV10", "starting_structure": "a calculated one from the Alexandria database"}, "values": {"conductivity_W_per_m_K": 1.4, "conductivity_by_axis_W_per_m_K": {"a": 1.7, "b": 1.5, "c": 0.97}, "principal_conductivities_W_per_m_K": [0.88, 1.5, 1.7], "isotopically_pure_conductivity_W_per_m_K": 1.4, "conductivity_in_100_nm_grains_W_per_m_K": 1.1, "conductivity_by_axis_within_one_100_nm_grain_W_per_m_K": {"a": 1.3, "b": 1.2, "c": 0.73}, "frequency_below_which_heat_is_carried_in_100_nm_grains_cm-1": {"50%": 41, "90%": 117}, "percent_of_heat_by_the_lowest_three_branches_in_100_nm_grains": 51, "lattice_thermal_diffusivity_mm2_per_s": 1.3, "isochoric_heat_capacity_MJ_per_m3_K": 1.07, "heat_carriers": {"median_free_path_nm": 14, "median_speed_km_per_s": 1.5, "median_lifetime_ps": 10.0, "percent_of_heat_capacity_that_carries_half_the_heat": 2.2}, "frequency_below_which_heat_is_carried_cm-1": {"50%": 33, "90%": 91}, "percent_of_heat_by_frequency_cm-1": {"0 to 20": 28, "20 to 40": 31, "40 to 60": 18, "60 to 80": 8, "80 to 100": 7, "100 to 120": 1, "120 to 140": 1, "140 to 160": 3, "over 160": 4}, "percent_of_heat_by_branch": {"1": 20, "2": 20, "3": 21, "4": 4, "5": 3, "6": 3, "7 to 33": 29}, "modes_that_carry_the_most_heat": [{"branch": 3, "at": "q = (1/9, 0, 0)", "equivalent_wavevectors": 2, "frequency_cm-1": 17, "speed_km_per_s": 3.3, "lifetime_ps": 67, "percent_of_heat": 2.6}, {"branch": 1, "at": "q = (1/9, 0, −1/9)", "equivalent_wavevectors": 2, "frequency_cm-1": 9, "speed_km_per_s": 1.7, "lifetime_ps": 240, "percent_of_heat": 2.6}, {"branch": 3, "at": "q = (0, 1/5, 0)", "equivalent_wavevectors": 2, "frequency_cm-1": 18, "speed_km_per_s": 3.4, "lifetime_ps": 47, "percent_of_heat": 2.1}, {"branch": 3, "at": "q = (1/9, 1/5, −1/9)", "equivalent_wavevectors": 4, "frequency_cm-1": 24, "speed_km_per_s": 3.0, "lifetime_ps": 29, "percent_of_heat": 1.6}, {"branch": 1, "at": "q = (0, 1/5, 1/9)", "equivalent_wavevectors": 4, "frequency_cm-1": 12, "speed_km_per_s": 2.0, "lifetime_ps": 63, "percent_of_heat": 1.6}, {"branch": 3, "at": "q = (0, 0, 1/9)", "equivalent_wavevectors": 2, "frequency_cm-1": 13, "speed_km_per_s": 2.8, "lifetime_ps": 54, "percent_of_heat": 1.3}, {"branch": 3, "at": "q = (1/9, 1/5, 0)", "equivalent_wavevectors": 4, "frequency_cm-1": 25, "speed_km_per_s": 3.3, "lifetime_ps": 20, "percent_of_heat": 1.3}, {"branch": 2, "at": "q = (0, 1/5, 1/9)", "equivalent_wavevectors": 4, "frequency_cm-1": 12, "speed_km_per_s": 1.9, "lifetime_ps": 58, "percent_of_heat": 1.3}], "heat_capacity_weighted_anharmonic_linewidth_percent_of_frequency": 1.8, "cubic_forces_at_classical_thermal_displacements_percent_of_harmonic": 21, "four_phonon_percent_of_heat_carrying_phonons_scattering": 7, "tunnelling_percent_of_conductivity": 8}, "ground_state": {"method": "r²SCAN+rVV10", "program": "dft", "energy_above_hull_meV_per_atom": 23, "magnetic_order": "ferromagnetic", "kind_of_order_is_decided_in_this_method": false}, "notes_on_the_results": {"notes": ["The direction of the lowest principal value lies 2° from the normal to a and b.", "The conductivity would be 8% higher without four-phonon scattering, and unchanged in the relaxation-time approximation.", "Our own correction for the longest sound waves, which phono3py's mesh samples poorly, gives 10% of the conductivity.", "The grains' walls are taken to scatter every phonon. The conductivity in grains includes 0.11 W/(m K) of tunnelling, which was calculated again with the walls' scattering added to the modes' widths. The values by axis within one grain include tunnelling.", "Tunnelling isn't calculated again for the mean values without four-phonon scattering and with one isotope of each element, but is held at 0.10 W/(m K).", "By the fitted force constants, the lowest optical mode at Γ is 47 cm⁻¹, moving the atoms mostly along a, with 76% of its kinetic energy on Cs and 10% on Pa; and the lowest mode of the waves that double the cell, at q = (0, 0, 1/2), is 23 cm⁻¹, moving the atoms mostly along a, with 45% of its kinetic energy on Se (28% on Se2 and 16% on Se1), 28% on Pa and 27% on La. Under 40 cm⁻¹ the fit can be off by tens of cm⁻¹, and can hide a weak instability. A mode can be low because its atoms are heavy, so these shares needn't show which atom is held most loosely.", "A separate calculation of its harmonic spectrum, by frozen waves, found no imaginary mode at its own wavevectors.", "The remaining notes are on the crystal's structure and ground state.", "The ground state's moments on protactinium are the spins alone, without the orbital moments that spin–orbit coupling brings. The real moments on protactinium, and their order, may be quite different, or they may vanish.", "The magnetic order is undecided, since the lowest states are too close to rank with confidence. The spins lie 7.5 Å or more apart and hardly couple, so they would be paramagnetic at all but the lowest temperatures."]}, "run_times": {"this_property": ["Drawing of randomly displaced supercells: 1 s on 4 vCPUs (Intel Xeon).", "r²SCAN+rVV10 single point, 132 runs (spin-polarised): from 16 s (33 atoms, 6 k-points) to 5.1 min (55 atoms, 9 k-points) on 16 vCPUs, summing to 2.3 h.", "PBEsol+U single point, 4 runs (11 atoms, spin-polarised): from 29 s (16 k-points, light settings) to 2.2 min (3×3×3 k-mesh) on 4 vCPUs (Intel Xeon), summing to 4.2 min.", "PBEsol+U search for the lowest filling of the orbitals, 2 runs (11 atoms, 8 k-points, spin-polarised, light settings): 33 s to 2.8 min each on 4 vCPUs (Intel Xeon).", "PBEsol+U relaxation, 2 runs (11 atoms, spin-polarised): 46 s (3×3×3 k-mesh, 7 steps) and 2.3 min (100 k-points, 2 steps) on 16 vCPUs.", "PBEsol+U single point with band energies, 2 runs (11 atoms, 100 k-points, spin-polarised): 37 s (bands at 35 k-points) and 65 s (bands at 78 k-points) on 16 vCPUs (Intel Xeon).", "PBEsol+U DFPT permittivity and Born charges with their ground state (11 atoms, 45 k-points, 144-point k-mesh for the field's response in a reduced basis, spin-polarised): 16 min on 16 vCPUs (Intel Xeon).", "phono3py and FourPhonon, phonon Boltzmann transport with three-phonon scattering and randomly sampled four-phonon processes, after a fit of force constants to given forces (11 atoms, 810 three-phonon q-points): 11 min on 16 vCPUs (AMD EPYC).", "Together these used 45 vCPU-hours."]}}